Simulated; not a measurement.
{"series": "Ru(Me-amd)2(CO)2* + O* → Ru(CH3NC(CH3)NCH2)(Me-amd)(CO)2* + OH* (Me-amd is N,N'-dimethylacetamidinate, C4H9N2) on Ru(0001)", "what_changes": "the layer that covers the face", "about": "These values are gathered from the members' own records, and the series may have further members that aren't given here. A pair of members is compared in the methods that have both. The methods disagree on it if two put it in opposite orders, each by more than any stated margin, and it's otherwise too close to tell if one is within that margin. Signs are counted likewise. A percentage is null where the mean size is within the margin. Agreement between methods doesn't show that they're right.", "quantities": [{"quantity": "the top above the reactants, in eV", "methods_and_checks": ["Plane-wave PAW DFT. rev-vdW-DF2 made the structures and vibrations, from starts that learned potentials proposed, and r²SCAN+rVV10, optB88-vdW and RPBE are single points on those structures. optB88-vdW is close kin to rev-vdW-DF2, so their agreement shows little. RPBE has no dispersion, so it binds large fragments too weakly, to the slab and to each other. A star marks what is adsorbed. Energies are electronic, with no zero-point energy unless they say so. PET-MAD ran with D3 dispersion. A covered cell keeps its whole layer, and no barrier to getting through that is counted. Against 15 barriers of small molecules on Ru, Rh, Ir and NiAl, derived from measurements (three are those of functionals that match molecular beams, one of them RPBE), the mean absolute error was 0.41 eV (46% of the mean size) in rev-vdW-DF2, 0.50 (55%) in r²SCAN+rVV10, 0.35 (39%) in optB88-vdW and 0.16 (18%) in RPBE. On average rev-vdW-DF2 put the 7 from the gas 0.56 eV (77%) too low, the 5 splittings on the surface 0.29 eV (31%) too low and the 3 recombinations 0.28 eV (22%) too high. In rev-vdW-DF2, 29 differences between them of over 0.2 eV (0.87 on average) were 58% off, and 86% had the right sign. So rev-vdW-DF2 missed our pass mark (0.2 eV and 25%, with differences under 50% off and 85% right in sign). RPBE met it. Trends between faces are barely tested. No measured case had a halogen, a precursor or a large ligand, or was on Mo or a silicide. That check is of clean faces. Among spectators only two values were checked, water's binding among O on Ru and CO's barrier to burning among O on Rh (with 0.44 of a layer, against the measured 0.5), and the mean absolute error was 0.18 eV (20% of the mean size) in rev-vdW-DF2, 0.33 (37%) in r²SCAN+rVV10, 0.18 (21%) in optB88-vdW and 0.27 (30%) in RPBE. These are too few for a pass."], "members": [{"member": "none", "rev-vdW-DF2": 1.32, "r²SCAN+rVV10": 1.42, "optB88-vdW": 1.39, "RPBE": 1.39}, {"member": "O*, 8 in the cell, or 5.0 a nm²", "note": "Its own record lists doubts.", "rev-vdW-DF2": 1.4, "r²SCAN+rVV10": 1.51, "optB88-vdW": 1.46, "RPBE": 1.5}, {"member": "O*, 12 in the cell, or 7.5 a nm²", "note": "Its own record lists doubts.", "rev-vdW-DF2": 1.64, "r²SCAN+rVV10": 1.64, "optB88-vdW": 1.71, "RPBE": 1.81}], "agreement": {"margin": 0.05, "all methods but RPBE": {"on_each_member's_sign": {"agree": 3, "disagree": 0}, "on_each_pair's_order": {"agree": 3, "disagree": 0}}, "all methods": {"on_each_member's_sign": {"agree": 3, "disagree": 0}, "on_each_pair's_order": {"agree": 3, "disagree": 0}}, "r²SCAN+rVV10 against rev-vdW-DF2": {"on_each_member's_sign": {"agree": 3, "disagree": 0}, "on_each_pair's_order": {"agree": 3, "disagree": 0}, "mean_difference": 0.07, "mean_absolute_difference_as_percent_of_the_mean_size": 4.8, "mean_absolute_difference_in_changes_between_members_as_percent_of_their_mean_size": 34.4}, "optB88-vdW against rev-vdW-DF2": {"on_each_member's_sign": {"agree": 3, "disagree": 0}, "on_each_pair's_order": {"agree": 3, "disagree": 0}, "mean_difference": 0.0667, "mean_absolute_difference_as_percent_of_the_mean_size": 4.6, "mean_absolute_difference_in_changes_between_members_as_percent_of_their_mean_size": 3.1}, "RPBE against rev-vdW-DF2": {"on_each_member's_sign": {"agree": 3, "disagree": 0}, "on_each_pair's_order": {"agree": 3, "disagree": 0}, "mean_difference": 0.113, "mean_absolute_difference_as_percent_of_the_mean_size": 7.8, "mean_absolute_difference_in_changes_between_members_as_percent_of_their_mean_size": 31.3}}}]}